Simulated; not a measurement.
{"formula": "Mn3Si", "space_group": "Fm-3m", "property": "formation and cohesive energy", "units": {"formation energy": "eV per atom", "cohesive energy": "eV per atom"}, "notes": ["The measured volume is a single paper's, mostly at room temperature, and other papers' can differ from it by 1 or 2%.", "These energies are for 0 K, without zero-point motion, and without spin–orbit coupling unless their method names it.", "The starting structure is a measured one from the Crystallography Open Database, with 4 atoms in the primitive cell.", "Each ground state has the lowest of a few collinear magnetic orders, which needn't be the real crystal's.", "A method without structure_from relaxed the crystal itself. Its time sums all of its runs on this crystal, with any search of magnetic orders. A method with structure_from starts from that ground state, whose runs its time leaves out, and so does one with relaxed_again_from, which then relaxes the crystal by its own method. Runs on elements and free atoms, which many crystals share, are mostly left out too. Machines differ, so like runs' times can differ severalfold. K-points are counted before symmetry."], "calculated": {"learned potentials": [{"method": "MACE-MPA-0 (a learned potential that was trained on PBE), at its own relaxed structure and not DFT's", "program": "UPET 0.3.1; MACE 0.3.16; ASE 3.30", "values": {"formation energy": -0.265}, "vCPU_hours": 0.15, "longest_run": "The learned potentials MACE-MPA-0, PET-MAD, PET-OMat and PET-OMATPES, relaxation in each (29 atoms): 27 s on 4 vCPUs (Intel Xeon)", "time_is_shared_with": ["PET-OMATPES", "PET-OMat"]}, {"method": "PET-OMat (a learned potential that was trained on PBE), at its own relaxed structure and not DFT's", "program": "UPET 0.3.1; MACE 0.3.16; ASE 3.30", "values": {"formation energy": -0.32}, "vCPU_hours": 0.15, "longest_run": "The learned potentials MACE-MPA-0, PET-MAD, PET-OMat and PET-OMATPES, relaxation in each (29 atoms): 27 s on 4 vCPUs (Intel Xeon)", "time_is_shared_with": ["PET-OMATPES", "MACE-MPA-0"]}, {"method": "PET-OMATPES (a learned potential that was trained on r²SCAN), at its own relaxed structure and not DFT's", "program": "UPET 0.3.1; MACE 0.3.16; ASE 3.30", "notes": ["In our tests against r²SCAN, PET-OMATPES's formation energies were typically 0.05 eV too low for each Mn (with a scatter of 0.07)."], "values": {"formation energy": -0.308}, "vCPU_hours": 0.15, "longest_run": "The learned potentials MACE-MPA-0, PET-MAD, PET-OMat and PET-OMATPES, relaxation in each (29 atoms): 27 s on 4 vCPUs (Intel Xeon)", "time_is_shared_with": ["PET-OMat", "MACE-MPA-0"]}], "the local density approximation": [{"method": "LDA", "program": "our DFT code", "notes": ["Its PAW files were made for PBE, and in tests two programs' LDA formation energies typically differed by 0.01 eV per atom, and by 0.02 in oxides."], "values": {"formation energy": -0.299}, "volume_above_measured_percent": -11.6, "magnetic_order": "antiferromagnetic", "vCPU_hours": 0.34, "longest_run": "Our DFT code, LDA single point (8 atoms, 432 k-points, spin-polarised, light settings): 23 s on 4 vCPUs (Intel Xeon)"}], "GGAs": [{"method": "AM05", "program": "VASP 6.6.1", "values": {"formation energy": -0.413}, "volume_above_measured_percent": -9.2, "magnetic_order": "antiferromagnetic", "notes_on_the_results": {"notes": ["Its formation energy is from fcc Mn (space group Fm-3m, not its usual form) and Si (space group Fd-3m)."]}}, {"method": "BLYP", "program": "our DFT code", "values": {"formation energy": -0.147}, "volume_above_measured_percent": -0.2, "magnetic_order": "ferrimagnetic", "vCPU_hours": 0.6, "longest_run": "Our DFT code, BLYP single point (8 atoms, 432 k-points, spin-polarised, light settings): 55 s on 4 vCPUs (AMD EPYC)"}, {"method": "PBE", "program": "VASP 6.6.1", "values": {"formation energy": -0.306}, "volume_above_measured_percent": -4.0, "magnetic_order": "ferrimagnetic, undecided"}, {"method": "PBE", "program": "our DFT code", "values": {"formation energy": -0.306}, "volume_above_measured_percent": -4.1, "magnetic_order": "ferrimagnetic, undecided", "vCPU_hours": 0.62, "longest_run": "Our DFT code, PBE single point (8 atoms, 432 k-points, spin-polarised, light settings): 40 s on 4 vCPUs (AMD EPYC)"}, {"method": "PBEsol", "program": "our DFT code", "values": {"formation energy": -0.33}, "volume_above_measured_percent": -8.8, "magnetic_order": "antiferromagnetic", "vCPU_hours": 0.36, "longest_run": "Our DFT code, PBEsol single point (4 atoms, 864 k-points, spin-polarised, light settings): 49 s on 4 vCPUs (Intel Xeon)"}, {"method": "PBEsol", "program": "VASP 6.6.1", "values": {"formation energy": -0.329}, "volume_above_measured_percent": -8.7, "magnetic_order": "antiferromagnetic"}, {"method": "revPBE", "program": "our DFT code", "values": {"formation energy": -0.308}, "volume_above_measured_percent": -2.3, "magnetic_order": "ferrimagnetic", "vCPU_hours": 0.86, "longest_run": "Our DFT code, revPBE single point (16 atoms, 1,728 k-points, spin-polarised): 41 s on 16 vCPUs (AMD EPYC)"}, {"method": "RPBE", "program": "our DFT code", "values": {"formation energy": -0.308}, "volume_above_measured_percent": -1.6, "magnetic_order": "ferrimagnetic", "vCPU_hours": 0.63, "longest_run": "Our DFT code, RPBE single point (4 atoms, 9×9×9 k-mesh, spin-polarised, light settings): 61 s on 4 vCPUs (Intel Xeon)"}], "GGAs with dispersion forces": [{"method": "BEEF-vdW", "program": "VASP 6.6.1", "values": {"formation energy": -0.337}, "volume_above_measured_percent": -3.1, "magnetic_order": "ferrimagnetic"}, {"method": "optB86b-vdW", "program": "VASP 6.6.1", "values": {"formation energy": -0.337}, "volume_above_measured_percent": -6.9, "magnetic_order": "antiferromagnetic"}, {"method": "optB88-vdW", "program": "VASP 6.6.1", "values": {"formation energy": -0.279}, "volume_above_measured_percent": -5.2, "magnetic_order": "antiferromagnetic, undecided"}, {"method": "PBE+D3", "program": "our DFT code", "values": {"formation energy": -0.411}, "volume_above_measured_percent": -7.9, "magnetic_order": "antiferromagnetic", "vCPU_hours": 0.32, "longest_run": "Our DFT code, PBE+D3 single point (4 atoms, 9×9×9 k-mesh, spin-polarised, light settings): 49 s on 4 vCPUs (Intel Xeon)"}, {"method": "rev-vdW-DF2", "program": "VASP 6.6.1", "values": {"formation energy": -0.334}, "volume_above_measured_percent": -6.8, "magnetic_order": "antiferromagnetic"}, {"method": "revPBE+D3", "program": "our DFT code", "values": {"formation energy": -0.456}, "volume_above_measured_percent": -8.7, "magnetic_order": "antiferromagnetic", "vCPU_hours": 0.28, "longest_run": "Our DFT code, revPBE+D3 single point (4 atoms, 864 k-points, spin-polarised, light settings): 19 s on 4 vCPUs (AMD EPYC)"}, {"method": "rVV10", "program": "VASP 6.6.1", "values": {"formation energy": -0.301}, "volume_above_measured_percent": -4.5, "magnetic_order": "antiferromagnetic"}, {"method": "vdW-DF-cx", "program": "VASP 6.6.1", "values": {"formation energy": -0.365}, "volume_above_measured_percent": -8.0, "magnetic_order": "antiferromagnetic", "notes_on_the_results": {"notes": ["Its formation energy is from antiferromagnetic fcc Mn (space group Fm-3m, not its usual form) and Si (space group Fd-3m)."]}}, {"method": "vdW-DF3-opt2", "program": "VASP 6.6.1", "values": {"formation energy": -0.339}, "volume_above_measured_percent": -7.2, "magnetic_order": "antiferromagnetic", "notes_on_the_results": {"notes": ["Its formation energy is from antiferromagnetic fcc Mn (space group Fm-3m, not its usual form) and Si (space group Fd-3m)."]}}, {"method": "BEEF-vdW, with its ensemble's spread", "program": "VASP 6.6.1", "relaxed_again_from": "r²SCAN", "magnetic_order_of_its_ground_state": "ferrimagnetic", "uncertainty_of_the_calculation": {"formation energy": 0.14}, "values": {"formation energy": -0.337}}], "meta-GGAs": [{"method": "LAK", "program": "VASP 6.6.1", "values": {"formation energy": -0.1}, "volume_above_measured_percent": 18.7, "magnetic_order": "antiferromagnetic", "notes_on_the_results": {"notes": ["Its relaxed structure has space group I4mm."]}}, {"method": "MS2", "program": "VASP 6.6.1", "notes": ["In our tests on magnetic metals, MS2's runs in VASP on one structure settled in states up to 0.17 eV per atom apart."], "values": {"formation energy": -0.345}, "volume_above_measured_percent": -7.4, "magnetic_order": "ferromagnetic", "notes_on_the_results": {"notes": ["Its formation energy is from antiferromagnetic distorted δ-Mn (space group I4/mmm, not its usual form) and Si (space group Fd-3m)."]}}, {"method": "OFR2", "program": "VASP 6.6.1", "notes": ["In our tests this functional took one or more elements, which it isn't run on, to energies that seem too low by over 0.1 eV per atom. A compound could do the same."], "values": {"formation energy": -0.349}, "volume_above_measured_percent": -6.8, "magnetic_order": "ferrimagnetic, undecided"}, {"method": "revTPSS", "program": "VASP 6.6.1", "notes": ["In our tests this functional took one or more elements, which it isn't run on, to energies that seem too low by over 0.1 eV per atom. A compound could do the same."], "values": {"formation energy": -0.433}, "volume_above_measured_percent": -6.8, "magnetic_order": "ferrimagnetic, undecided"}, {"method": "r²SCAN", "program": "our DFT code", "values": {"formation energy": -0.203, "cohesive energy": 3.79}, "volume_above_measured_percent": -4.0, "magnetic_order": "ferrimagnetic", "vCPU_hours": 0.77, "longest_run": "Our DFT code, r²SCAN single point (8 atoms, 512 k-points, spin-polarised, light settings): 97 s on 4 vCPUs (AMD EPYC)", "notes_on_the_results": {"notes": ["Its formation energy is from antiferromagnetic δ-Mn (space group Im-3m, lower in r²SCAN than its usual form) and Si (space group Fd-3m)."]}}, {"method": "r²SCAN", "program": "VASP 6.6.1", "values": {"formation energy": -0.196, "cohesive energy": 3.79}, "volume_above_measured_percent": -3.9, "magnetic_order": "ferrimagnetic", "notes_on_the_results": {"notes": ["Its formation energy is from antiferromagnetic δ-Mn (space group Im-3m, lower in r²SCAN than its usual form) and Si (space group Fd-3m)."]}}, {"method": "r²SCAN", "program": "ABINIT 10.8.3", "values": {"formation energy": -0.191}, "volume_above_measured_percent": -3.6, "magnetic_order": "ferrimagnetic", "notes_on_the_results": {"notes": ["Its formation energy is from antiferromagnetic δ-Mn (space group Im-3m, lower in r²SCAN than its usual form) and Si (space group Fd-3m)."]}}, {"method": "r²SCAN+D3", "program": "our DFT code", "values": {"formation energy": -0.261}, "volume_above_measured_percent": -5.3, "magnetic_order": "ferrimagnetic", "vCPU_hours": 0.48, "longest_run": "Our DFT code, r²SCAN+D3 single point (8 atoms, 512 k-points, spin-polarised, light settings): 1.8 min on 4 vCPUs (AMD EPYC)"}, {"method": "r²SCAN+D4", "program": "our DFT code", "values": {"formation energy": -0.245}, "volume_above_measured_percent": -4.9, "magnetic_order": "ferrimagnetic", "vCPU_hours": 0.59, "longest_run": "Our DFT code, r²SCAN+D4 single point (8 atoms, 512 k-points, spin-polarised, light settings): 2.6 min on 4 vCPUs (AMD EPYC)"}, {"method": "r²SCAN+rVV10", "program": "our DFT code", "values": {"formation energy": -0.242, "cohesive energy": 4.04}, "volume_above_measured_percent": -4.8, "magnetic_order": "ferrimagnetic", "vCPU_hours": 0.49, "longest_run": "Our DFT code, r²SCAN+rVV10 single point (8 atoms, 512 k-points, spin-polarised, light settings): 68 s on 4 vCPUs (AMD EPYC)", "notes_on_the_results": {"notes": ["Its formation energy is from antiferromagnetic δ-Mn (space group Im-3m, lower in r²SCAN+rVV10 than its usual form) and Si (space group Fd-3m)."]}}, {"method": "SCAN", "program": "VASP 6.6.1", "values": {"formation energy": -0.215}, "volume_above_measured_percent": -5.1, "magnetic_order": "ferrimagnetic"}], "hybrid functionals": [{"method": "B3LYP", "program": "our DFT code", "values": {"formation energy": 0.023}, "volume_above_measured_percent": 25.7, "magnetic_order": "ferrimagnetic", "vCPU_hours": 4.2, "longest_run": "Our DFT code, B3LYP relaxation (4 atoms, 8×8×8 k-mesh, spin-polarised, 6 steps): 3.8 min on 16 vCPUs (AMD EPYC)"}, {"method": "HSE06", "program": "our DFT code", "values": {"formation energy": -0.028}, "volume_above_measured_percent": 26.4, "magnetic_order": "ferrimagnetic", "vCPU_hours": 2.8, "longest_run": "Our DFT code, HSE06 relaxation (4 atoms, 8×8×8 k-mesh, spin-polarised, 8 steps): 3.6 min on 16 vCPUs (AMD EPYC)"}, {"method": "HSEsol", "program": "our DFT code", "values": {"formation energy": -0.082}, "volume_above_measured_percent": 20.5, "magnetic_order": "ferrimagnetic", "vCPU_hours": 2.1, "longest_run": "Our DFT code, HSEsol relaxation (4 atoms, 8×8×8 k-mesh, spin-polarised, 6 steps): 2.3 min on 16 vCPUs (AMD EPYC)"}, {"method": "PBE0", "program": "our DFT code", "values": {"formation energy": -0.032}, "volume_above_measured_percent": 26.4, "magnetic_order": "ferrimagnetic", "vCPU_hours": 4.1, "longest_run": "Our DFT code, PBE0 relaxation (4 atoms, 8×8×8 k-mesh, spin-polarised, 8 steps): 5.0 min on 16 vCPUs (AMD EPYC)"}, {"method": "r²SCAN0", "program": "our DFT code", "values": {"formation energy": 0.027}, "volume_above_measured_percent": 29.8, "magnetic_order": "ferrimagnetic", "vCPU_hours": 6.4, "longest_run": "Our DFT code, r²SCAN0 relaxation (4 atoms, 8×8×8 k-mesh, spin-polarised, 11 steps): 5.8 min on 16 vCPUs (AMD EPYC)"}, {"method": "r²SCANh", "program": "our DFT code", "values": {"formation energy": -0.069}, "volume_above_measured_percent": 19.1, "magnetic_order": "ferrimagnetic", "vCPU_hours": 3.4, "longest_run": "Our DFT code, r²SCANh relaxation (4 atoms, 8×8×8 k-mesh, spin-polarised, 9 steps): 3.3 min on 16 vCPUs (AMD EPYC)"}], "the RPA": [{"method": "RPA", "program": "VASP 6.6.1", "structure_from": "r²SCAN", "magnetic_order_of_its_ground_state": "ferrimagnetic", "qualified_as": {"formation energy": "from α-Mn"}, "uncertainty_of_the_calculation": {"formation energy": 0.06, "cohesive energy": 0.1}, "notes": ["In our two tests on magnetic alloys the RPA was no surer than r²SCAN.", "The RPA's orbitals, r²SCAN's and not PBEsol's, were chosen here partly because they matched measured energies and volumes slightly better, in tests that may have included this crystal."], "values": {"formation energy": -0.29, "cohesive energy": 3.25}}]}, "without_a_value": [{"methods": ["vdW-DF2 in VASP"], "why": "It gave no result. The structure did not settle into a minimum."}, {"methods": ["PBE+U in our DFT code"], "why": "Our set-up doesn't run it: PBE+U's Hubbard U and elements' energies were fitted to oxides, and don't hold in an alloy."}, {"methods": ["r²SCAN-L in VASP"], "why": "Our set-up doesn't run it."}, {"methods": ["AFQMC on cohesion, on r²SCAN in our DFT code"], "why": "Our set-up doesn't run it: As it's set up here, AFQMC walks closed shells at one k-point, so it takes only an insulator without moments, and this crystal isn't one."}, {"methods": ["diffusion Monte Carlo on cohesion, on r²SCAN in our DFT code"], "why": "Our set-up doesn't run it: As it's set up here, diffusion Monte Carlo takes only an insulator without moments, and this crystal isn't one."}], "notes_on_the_results": {"notes_on_several_methods": [{"methods": ["BLYP", "PBE", "PBEsol", "revPBE", "RPBE", "BEEF-vdW"], "note": "Its formation energy is from α-Mn (space group I-43m, taken as ferrimagnetic, unlike the real metal) and Si (space group Fd-3m)."}, {"methods": ["optB86b-vdW", "optB88-vdW", "PBE+D3", "rev-vdW-DF2", "revPBE+D3", "rVV10", "OFR2", "revTPSS"], "note": "Its formation energy is from antiferromagnetic γ-Mn (space group I4/mmm, not its usual form) and Si (space group Fd-3m)."}, {"methods": ["LAK", "r²SCAN+D3", "r²SCAN+D4", "SCAN", "B3LYP", "HSE06", "HSEsol", "PBE0", "r²SCAN0", "r²SCANh"], "note": "Its formation energy is from antiferromagnetic δ-Mn (space group Im-3m, not its usual form) and Si (space group Fd-3m)."}]}}